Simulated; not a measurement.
{"formula": "Zr2Ru5ZnSi2", "space_group": "P4/mbm", "property": "electric field gradients and quadrupole couplings", "method": {"name": "r²SCAN", "program": "dft", "known_error": "In our tests on 74 crystals, 83 quadrupole couplings of various elements lay typically 10% from the measured ones, and within 25% four times in five, though small ones can be far off."}, "notes": ["The gradients are for atoms at rest. Vzz is the tensor's principal value of largest size. A coupling is the size of eQVzz/h, for the isotope's tabulated quadrupole moment Q (Stone, IAEA, INDC(NDS)-0833, 2021). A site's number counts its element's sites in the structure's order."], "caution": "Some of these results are doubtful; see the notes after them.", "values": {"sites": {"Zr": {"Vzz_1e21_V_per_m2": -5.04, "asymmetry": 0.35, "isotope": "91Zr", "quadrupole_coupling_size_MHz": 21.5, "highest_NQR_line_MHz": 6.29}, "Ru1": {"Vzz_1e21_V_per_m2": 10.1, "asymmetry": 0.02, "isotope": "101Ru", "quadrupole_coupling_size_MHz": 112, "highest_NQR_line_MHz": 33.7}, "Ru2": {"Vzz_1e21_V_per_m2": -4.42, "asymmetry": 0.74, "isotope": "101Ru", "quadrupole_coupling_size_MHz": 49.2, "highest_NQR_line_MHz": 13.6}, "Zn": {"Vzz_1e21_V_per_m2": 1.36, "asymmetry": 0.0, "Vzz_axis": "along c", "isotope": "67Zn", "quadrupole_coupling_size_MHz": 4.01, "highest_NQR_line_MHz": 1.2}, "Si": {"Vzz_1e21_V_per_m2": 0.98, "asymmetry": 0.03}}}, "structure": {"cell": {"a": 9.644, "c": 3.22}, "sites": [["Zr", "4g", 0.1725, 0.6725, 0], ["Ru", "2c", 0, 0.5, 0.5], ["Ru", "8j", 0.0657, 0.2077, 0.5], ["Zn", "2a", 0, 0, 0], ["Si", "4g", 0.3709, 0.8709, 0]], "relaxed_in": "r²SCAN", "starting_structure": "a calculated one from the Alexandria database"}, "ground_state": {"method": "r²SCAN", "program": "dft", "energy_above_hull_meV_per_atom": 25, "magnetic_order": "none"}, "notes_on_the_results": {"notes": ["At Zr, Ru1, Ru2 and Si, a coarser mesh of k-points may change the gradient by up to a quarter, or by 0.04 × 10²¹ V/m² where it is small."]}, "run_times": {"this_property": ["r²SCAN single point with electric field gradients, 2 runs (20 atoms): 11 s (288 k-points) and 35 s (640 k-points) on 16 vCPUs."]}}